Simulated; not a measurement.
{"formula": "CrBr3", "space_group": "R-3", "property": "the optical frequencies, with the atoms that move in each", "method": {"name": "lattice dynamics at Γ, starting from the crystal as relaxed in vdW-DF-cx", "program": "VASP 6.6.1", "run_in": "vdW-DF-cx", "as_run": ["VASP calculated the vibrations at Γ from displacements in vdW-DF-cx, for the relaxed crystal, in its magnetic order."], "in_general": "The harmonic frequencies at the zone centre of the primitive cell are calculated in the ground state's own method and magnetic order, for a metal or an insulator. They leave out the longitudinal shift, anharmonicity and the rest of the zone, so they can't show that a crystal is stable. Against 15 or more crystals' measurements, r²SCAN's and HSE06's highest frequency was typically 2 or 3% off, more if soft. Our DFT code gives the force constants, or VASP the forces on displaced atoms, from which our own scripts take them. The scripts impose the crystal's symmetry and the acoustic sum rule, and find the modes.", "caveats": ["It is sometimes given in P3, a subgroup of this structure's R-3."]}, "notes": ["VASP calculated the vibrations at Γ from displacements in vdW-DF-cx, for the relaxed crystal, in its magnetic order."], "values": {"lowest_optical_vibration_at_Γ_in_cm⁻¹": 71, "highest_vibration_at_Γ_without_the_longitudinal_shift_in_cm⁻¹": 296}, "structure": {"cell": {"a": 6.299, "c": 18.304}, "sites": [["Cr", "6c", 0, 0, 0.1664], ["Br", "18f", -0.0181, 0.3161, 0.0887]], "relaxed_in": "vdW-DF-cx", "starting_structure": "a measured one from the Crystallography Open Database"}, "notes_on_the_results": {"notes": ["Optical vibrations at Γ in cm⁻¹, each with the element that has the largest share of its kinetic energy: 71 (×2, 100% Br), 82 (97% Br), 103 (100% Br), 108 (×2, 96% Br), 115 (76% Br), 136 (×2, 86% Br), 145 (×2, 98% Br), 153 (×2, 100% Br), 175 (100% Br), 176 (100% Br), 234 (76% Cr), 250 (×2, 78% Cr), 272 (×2, 84% Cr), 296 (79% Cr). In a polar crystal these are the transverse frequencies.", "Each element's frequency in cm⁻¹, if one of its atoms moved in every primitive cell, all in step, with the other atoms held, as a root mean square over sites and directions: Cr 239 and Br 134. The root mean square of all the frequencies at Γ, with the three acoustic ones as zero, is 167 cm⁻¹."]}, "run_times": {"this_calculation": ["VASP, vdW-DF-cx forces in one displaced cell for Γ phonons, 8 runs (8 atoms, 100 k-points, spin-polarised): 4.0 to 7.8 min each on 16 vCPUs, summing to 48 min."]}}